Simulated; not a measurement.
{"formula": "Cs3AlO3", "space_group": "P2_1/c", "property": "band gap", "method": {"name": "HSE06, without phonons or spin–orbit coupling, but for the values that name the coupling", "program": "our DFT code", "known_error": "In our tests on 150 semiconductors to which it gave 1 to 4 eV, HSE06 missed the measured gap by 0.3 eV on average, and was up to about 1 eV too narrow in ionic ones."}, "structure": {"cell": {"a": 7.922, "b": 12.763, "c": 7.209, "beta": 114.61}, "sites": [["Cs", "4e", 0.019, 0.1509, 0.4369], ["Cs", "4e", 0.2258, 0.0625, 0.0144], ["Cs", "4e", 0.4266, 0.6959, 0.6317], ["Al", "4e", 0.3592, 0.5446, 0.0138], ["O", "4e", 0.1731, 0.5994, 0.8032], ["O", "4e", 0.3346, 0.5614, 0.2421], ["O", "4e", 0.4142, 0.0892, 0.4678]], "relaxed_in": "r²SCAN", "starting_structure": "a calculated one from the Materials Project"}, "values": {"band_gap_eV": 3.77, "gap_type": "direct", "valence_top_at": "Γ", "conduction_bottom_at": "Γ", "least_direct_gap_eV": 3.77, "band_gap_with_spin_orbit_eV": 3.77}, "ground_state": {"method": "r²SCAN", "program": "our DFT code", "energy_above_hull_meV_per_atom": 0, "band_gap_eV": 2.97, "magnetic_order": "none"}, "notes_on_the_results": {"notes": ["Spin–orbit coupling doesn't change the gap in r²SCAN on this structure, and so is taken not to change HSE06's.", "The remaining notes are on the crystal's structure and ground state.", "An estimate puts this formula's other structure higher. It rests on a stored DFT result in ABINIT's r²SCAN, shifted by a fit to the scale of our DFT code's r²SCAN. Only the shift depends on a structure that a learned potential relaxed."]}, "run_times": {"this_property": ["Our DFT code, HSE06 single point with band energies (28 atoms, 18 k-points, bands at 6 k-points): 46 s on 32 vCPUs (AMD EPYC).", "Our DFT code, r²SCAN+SOC single point with band energies (28 atoms, 20 k-points, with a search for the band edges over many further k-points): 35 s on 16 vCPUs (AMD EPYC).", "Together these used 34 vCPU-minutes.", "Of these, the runs added for a study of the band edges with spin–orbit coupling (methods run: r²SCAN+SOC) used 9.3 vCPU-minutes.", "A calculation may also rest on runs that weren't added for it."]}}